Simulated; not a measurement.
{"formula": "Ca2NiPdSn4", "space_group": "Amm2", "property": "Bader charges", "method": {"name": "r²SCAN, with Bader's analysis of the density", "program": "our DFT code", "known_error": "In our tests on over 100 crystals, our DFT code's and VASP's mean charges of an element differed by 0.01 e in the median, and by about 0.3 e at most, in perchlorates, where our DFT code's match a calculation with all the electrons."}, "notes": ["Sites are numbered by element in the order of the structure's list, and are given only where an element's atoms differ by 0.05 e or more.", "A Bader charge is not an oxidation state: in a salt it's usually smaller, and in an alloy it also counts how the atoms share the space.", "Our own script averages the atoms' charges, and gives any maximum of the density on a bond between two like atoms of a non-metal or metalloid to those atoms.", "Electrons between the atoms, as in an electride, count as an atom's unless the density has a maximum there.", "The values leave out spin–orbit coupling."], "structure": {"cell": {"a": 7.406, "b": 4.318, "c": 11.248}, "sites": [["Ca", "2a", 0, 0, 0], ["Ca", "2b", 0.5, 0, 0.1271], ["Ni", "2a", 0, 0, 0.2693], ["Pd", "2b", 0.5, 0, 0.8551], ["Sn", "4c", 0.1976, 0, 0.7075], ["Sn", "4c", 0.2882, 0, 0.4143]], "relaxed_in": "r²SCAN", "starting_structure": "a calculated one from the Open Quantum Materials Database"}, "values": {"mean_charges_e": {"Ca": 1.37, "Ni": -0.63, "Pd": -1.03, "Sn": -0.27}, "charges_of_unlike_sites_e": {"Sn1": -0.31, "Sn2": -0.23}, "mean_basin_volumes_Å3": {"Ca": 14.5, "Ni": 17.6, "Pd": 22.9, "Sn": 27.6}}, "ground_state": {"method": "r²SCAN", "program": "our DFT code", "energy_above_hull_meV_per_atom": 10, "magnetic_order": "none"}, "run_times": {"this_property": ["Our DFT code, r²SCAN single point with Bader charges (8 atoms, 540 k-points): 57 s on 4 vCPUs (AMD EPYC)."]}}